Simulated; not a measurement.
{"formula": "BaSn2", "space_group": "P-3m1", "property": "Seebeck coefficient against doping and temperature", "of": {"carriers": "electrons"}, "method": {"name": "Boltzmann equation at a constant relaxation time, on r²SCAN's bands with spin–orbit coupling", "program": "The DFT code and BoltzTraP2 26.3.1", "known_error": "In our tests on six undoped semimetals at 300 K, it had the wrong sign in four, and missed the measured coefficients by 9 to 177 μV/K. In later tests with the DFT code on ScAs and WSi₂, whose bands overlap by over 1 eV, it had the right signs, and missed their small coefficients by up to 7 μV/K. In our tests on 18 doped crystals with gaps under 1 eV in r²SCAN, it missed 76 measured coefficients by 24 μV/K in the median, and nine in ten by under 100."}, "notes": ["BoltzTraP2 interpolated the bands from 598 k-points that symmetry leaves distinct, and misses further points near the edges by about 1 meV.", "Each mass is that of one parabolic band with as many electrons and the same conductivity or Seebeck coefficient. Those are of the electrons alone, and count the undoped crystal's own among them.", "The values without an axis are for grains of all orientations side by side.", "While one sign of carrier conducts, the coefficient depends on how the relaxation time changes with energy, and not on its length. The second set of values has scattering in proportion to the density of states, which in doped crystals missed measurements by more, nearly always falling short, and sometimes had the wrong sign. Among undoped semimetals it had the measured sign in CoSi, NbP, NbAs, TaAs and ScAs, but on r²SCAN's bands not in Fe₂VAl.", "Doping only moves the Fermi level in the static crystal's bands, which is crude at 10²¹ per cm³. Phonon drag and polarons are left out, and whether the crystal can be so doped or so heated isn't calculated."], "caution": "Some of these results are doubtful; see the notes after them.", "values": {"net_doping_per_cm3": [1e+18, 1e+19, 1e+20, 1e+21], "seebeck_coefficient_microvolt_per_K": {"300 K": [56, 20, -116, -41], "600 K": [17, 2, -119, -81], "900 K": [-11, -19, -90, -111]}, "seebeck_coefficient_with_scattering_by_density_of_states_microvolt_per_K": {"300 K": [75, 71, -34, -14], "600 K": [67, 66, 24, -31], "900 K": [58, 58, 44, -38]}, "seebeck_coefficient_by_axis_microvolt_per_K": {"a": {"300 K": [53, 15, -117, -41], "600 K": [11, -4, -123, -81], "900 K": [-19, -27, -97, -111]}, "c": {"300 K": [73, 48, -106, -42], "600 K": [48, 36, -88, -81], "900 K": [37, 30, -45, -111]}}, "conductivity_over_relaxation_time_1e18_per_ohm_m_s": {"300 K": [5.8, 5.4, 12, 100], "600 K": [13, 13, 16, 98], "900 K": [21, 21, 23, 93]}, "conductivity_over_relaxation_time_by_axis_1e18_per_ohm_m_s": {"a": {"300 K": [7.3, 6.8, 15, 140], "600 K": [17, 16, 21, 130], "900 K": [27, 27, 30, 120]}, "c": {"300 K": [2.7, 2.5, 4.1, 34], "600 K": [5.6, 5.4, 5.8, 33], "900 K": [9.2, 9.1, 9.0, 31]}}, "undoped_seebeck_coefficient_microvolt_per_K": {"300 K": 60, "600 K": 18, "900 K": -10}, "undoped_seebeck_coefficient_with_scattering_by_density_of_states_microvolt_per_K": {"300 K": 75, "600 K": 68, "900 K": 58}, "undoped_seebeck_coefficient_by_axis_microvolt_per_K": {"a": {"300 K": 57, "600 K": 13, "900 K": -19}, "c": {"300 K": 75, "600 K": 50, "900 K": 37}}, "undoped_conductivity_over_relaxation_time_1e18_per_ohm_m_s": {"300 K": 5.8, "600 K": 13, "900 K": 21}, "undoped_conductivity_over_relaxation_time_by_axis_1e18_per_ohm_m_s": {"a": {"300 K": 7.4, "600 K": 17, "900 K": 27}, "c": {"300 K": 2.8, "600 K": 5.6, "900 K": 9.2}}, "undoped_carriers_of_each_sign_per_cm3": {"300 K": 1.3e+19, "600 K": 3.8e+19, "900 K": 7.6e+19}, "fermi_level_above_the_conduction_band_bottom_eV": {"300 K": [0.0, 0.01, 0.08, 0.29], "600 K": [-0.02, -0.01, 0.05, 0.28], "900 K": [-0.04, -0.03, 0.02, 0.26]}, "conductivity_mass_in_electron_masses": {"300 K": [0.25, 0.25, 0.25, 0.27], "600 K": [0.25, 0.25, 0.25, 0.29], "900 K": [0.26, 0.26, 0.27, 0.3]}, "seebeck_mass_in_electron_masses": {"300 K": [0.9, 0.91, 1.1, 1.4], "600 K": [1.2, 1.2, 1.2, 1.4], "900 K": [1.3, 1.3, 1.3, 1.4]}, "highest_power_factor_over_relaxation_time_1e10_W_per_m_K2_s": {"300 K": 27, "600 K": 71, "900 K": 110}, "doping_at_that_power_factor_per_cm3": {"300 K": 3e+20, "600 K": 5e+20, "900 K": 9e+20}, "seebeck_coefficient_at_that_power_factor_microvolt_per_K": {"300 K": -84, "600 K": -112, "900 K": -118}, "with_a_coefficient_of_at_least_100_microvolt_per_K": {"highest_power_factor_over_relaxation_time_1e10_W_per_m_K2_s": {"300 K": 24}, "doping_at_that_power_factor_per_cm3": {"300 K": 2e+20}, "seebeck_coefficient_at_that_power_factor_microvolt_per_K": {"300 K": -101}}, "overlap_of_these_bands_eV": 0.03}, "structure": {"cell": {"a": 4.705, "c": 5.623}, "sites": [["Ba", "1a", 0, 0, 0], ["Sn", "2d", "1/3", "2/3", 0.3972]], "relaxed_in": "r²SCAN", "starting_structure": "a measured one from the Crystallography Open Database"}, "ground_state": {"method": "r²SCAN", "program": "dft", "energy_above_hull_meV_per_atom": 0, "magnetic_order": "none"}, "notes_on_the_results": {"notes": ["The undoped crystal's own electrons and holes change the coefficient by 10 μV/K or more up to 10²⁰ per cm³ at 300 K, up to 10²⁰ at 600 K and up to 10²⁰ at 900 K, and the second set's often at heavier doping and lower temperature too. Those values, of which some even have their sign reversed, hang on the overlap, and on giving electrons and holes the same relaxation time. r²SCAN can close a real gap. HSE06 gives these bands no gap.", "The bands have an overlap of 0.03 eV, against an overlap of 0.07 eV without spin–orbit coupling. A narrow gap or an overlap can change much with the method, and these results with it.", "Within 0.3 eV of their bottom, the conduction bands have minima at M (3 valleys), at a point near k = (0.1, 0, 0.35) (6 valleys, 0.12 eV higher) and at Γ (one valley, 0.20 eV higher). Here k is in the reciprocal axes of the conventional cell. Valleys with a barrier of under 15 meV between them count as one.", "If the real crystal has a gap, even HSE06 may leave it too narrow or closed, since the structure was relaxed without one, which can move the bonds that set it.", "The undoped values hang on the overlap, and the coefficient above all on the assumption that electrons and holes have the same relaxation time. At 900 K the two sets disagree even in its sign, so the bands alone don't settle it.", "The highest power factor is sought among the dopings of 10¹⁷ to 10²¹ per cm³ that give the coefficient the carriers' own sign, and leave the Fermi level within 0.5 eV of the overlap. At 300 K its coefficient is under 100 μV/K in size, so the carriers' own conduction of heat would leave a poor thermoelectric.", "The remaining notes are on the crystal's structure and ground state.", "The ground state's bands, in r²SCAN, touch or overlap only slightly, and that functional can close a real gap."]}, "run_times": {"this_property": ["r²SCAN+SOC single point with band energies (3 atoms, 180 k-points, bands at 55 k-points): 17 s on 4 vCPUs (AMD EPYC).", "r²SCAN+SOC single point with band energies, 3 runs (3 atoms, 180 k-points): from 12 s (bands at 165 k-points) to 19 s (bands at 160 k-points) on 16 vCPUs (AMD EPYC), summing to 46 s.", "BoltzTraP2, band interpolation and Boltzmann transport (3 atoms, 5 bands, 598 irreducible k-points): 37 s on 4 vCPUs (Intel Xeon).", "BoltzTraP2, band interpolation and search for valleys (3 atoms, 5 bands, 598 irreducible k-points): 32 s on 4 vCPUs (Intel Xeon).", "Together these used 18 vCPU-minutes."]}}